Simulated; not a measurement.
{"formula": "LiSrPO4", "space_group": "P6_1", "property": "electric field gradients and quadrupole couplings", "method": {"name": "r²SCAN", "program": "dft", "known_error": "In our tests on 74 crystals, 83 quadrupole couplings of various elements lay typically 10% from the measured ones, and within 25% four times in five, though small ones can be far off."}, "notes": ["The gradients are for atoms at rest. Vzz is the tensor's principal value of largest size. A coupling is the size of eQVzz/h, for the isotope's tabulated quadrupole moment Q (Stone, IAEA, INDC(NDS)-0833, 2021). A site's number counts its element's sites in the structure's order.", "The remaining notes are on the crystal's structure and ground state.", "The gap in r²SCAN is typically 20 to 30% too narrow, by our tests."], "caution": "Some of these results are doubtful; see the notes after them.", "structure": {"cell": {"a": 4.99, "c": 24.661}, "sites": [["Li", "6a", 0.2802, 0.6108, 0], ["Sr", "6a", 0.0013, 0.0116, 0.3905], ["P", "6a", 0.2918, 0.6801, 0.8005], ["O", "6a", 0.0269, 0.3389, 0.3055], ["O", "6a", 0.0949, 0.6003, 0.1776], ["O", "6a", 0.1032, 0.7499, 0.4742], ["O", "6a", 0.1911, 0.6155, 0.0771]], "relaxed_in": "r²SCAN", "starting_structure": "a calculated one from the Materials Cloud three-dimensional crystals database, as copied in the data set Massive Atomic Diversity"}, "values": {"sites": {"Li": {"Vzz_1e21_V_per_m2": -0.116, "asymmetry": 0.53, "Vzz_axis": "at 31° to its shortest bond (to O)", "isotope": "7Li", "quadrupole_coupling_size_MHz": 0.113, "highest_NQR_line_MHz": 0.059}, "Sr": {"Vzz_1e21_V_per_m2": -5.44, "asymmetry": 0.94, "isotope": "87Sr", "quadrupole_coupling_size_MHz": 40.1, "highest_NQR_line_MHz": 6.19}, "P": {"Vzz_1e21_V_per_m2": -0.58, "asymmetry": 0.84}, "O1": {"Vzz_1e21_V_per_m2": 8.13, "asymmetry": 0.09, "isotope": "17O", "quadrupole_coupling_size_MHz": 5.03, "highest_NQR_line_MHz": 1.51}, "O2": {"Vzz_1e21_V_per_m2": 7.93, "asymmetry": 0.11, "isotope": "17O", "quadrupole_coupling_size_MHz": 4.91, "highest_NQR_line_MHz": 1.47}, "O3": {"Vzz_1e21_V_per_m2": 8.22, "asymmetry": 0.03, "isotope": "17O", "quadrupole_coupling_size_MHz": 5.09, "highest_NQR_line_MHz": 1.53}, "O4": {"Vzz_1e21_V_per_m2": 7.99, "asymmetry": 0.22, "isotope": "17O", "quadrupole_coupling_size_MHz": 4.95, "highest_NQR_line_MHz": 1.47}}}, "ground_state": {"method": "r²SCAN", "program": "dft", "energy_above_hull_meV_per_atom": 13, "magnetic_order": "none"}, "notes_on_the_results": {"notes": ["Where the asymmetry is near 1, Vzz's sign and axis say little."]}, "run_times": {"this_property": ["r²SCAN single point with electric field gradients (42 atoms, 128 k-points): 26 s on 16 vCPUs (AMD EPYC)."]}}